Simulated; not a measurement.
{"material": "amorphous SiO₂/largely crystalline HfO₂ with an oxide layer of 50% La and 50% Sm", "family": "dipole layers between amorphous silica and largely crystalline hafnia", "design": {"dopant": "La", "codopant": "Sm", "share": 50}, "added_cations_1e14_per_cm2": {"La": 3.63, "Sm": 3.63}, "method": "Learned potentials made this structure. NEP89 quenched the two films, and PET-MAD relaxed them, and then, with every mass set to 25 u, melted the middle of the stack at 5000 K, held it at 3200 K for 4.5 ps, cooled it to 1400 K in 9 ps and then to 100 K, and relaxed it. r²SCAN in our DFT code at 500 eV (PAW, Γ point, dipole correction) then relaxed it for up to 12 steps, towards 0.12 eV/Å. Atoms tagged 0 stayed where the potentials put them, and those tagged 2 moved as one body. The undoped stacks' and crystalline oxides' values were calculated beforehand in our DFT code, with the same PAW files. A threshold shift is the vacuum step of a blank, which is the same stack with a layer of HfO₂, less this stack's. The learned potential is poor for open 4f shells, so it melted Y in place of Sm, and only the DFT relaxation tells the two apart. There Sm is trivalent, with its 4f electrons held in the core, so their levels are left out of the gap.", "check_against_measurements": "This method missed its check: for six elements, differences between mean shifts were 0.32 V off, where 0.25 was allowed and predicting no change gives 0.44. That supports a large change's direction, and not its size. The other quantities are unchecked. No measured shift was compared for Sm.", "limits": "There is no silicon channel, gate metal or fixed charge, and the layer was put at the interface by hand. The potentials have no explicit long-range electrostatics. PET-MAD's energies favour large dipoles more than r²SCAN's do, so it probably exaggerates differences between layers. The slab's free faces can set its gap. The melt's height is fixed by an assumed volume for each oxide, which the added thickness mostly repeats.", "note": "This is one small glass. Its step scatters from glass to glass by 0.6 to 1.2 V, depending on the layer, so only the mean of many is a prediction. A state's shares are as our DFT code divides it among the atoms, and another division would give other shares.", "caution": "Some of these results are doubtful; see the notes after them.", "zero_of_the_shifts": "The blank only adds HfO₂ to HfO₂, which should shift nothing, yet its vacuum step lies 0.26 ± 0.05 V from that of the stack with no layer, for an unknown cause. So the zero of these shifts is unsure by about that much, and those from the blank were mostly more negative than the measured ones.", "threshold_shift_of_all_cells_V": {"mean": -0.546, "standard_error": 0.072, "cells": 128, "mean_from_the_stack_with_no_layer": -0.282}, "r2SCAN": {"vacuum_step_hafnia_less_silica_eV": -1.365, "slab_gap_eV": 4.082, "highest_filled_state_shares": {"O": 0.94, "Si": 0.03, "Hf": 0.0, "Sm": 0.0, "La": 0.02}, "lowest_empty_state_shares": {"O": 0.43, "Si": 0.0, "Hf": 0.54, "Sm": 0.0, "La": 0.03}, "threshold_shift_V": 0.099, "largest_force_left_eV_per_angstrom": 0.794, "dopants": {"La": {"effective_coordination_number": 5.7, "oxygen_bond_angstrom": 2.455, "share_of_its_oxygens_on_Si": 0.5, "share_of_its_oxygens_on_Hf": 0.58}, "Sm": {"effective_coordination_number": 5.5, "oxygen_bond_angstrom": 2.336, "share_of_its_oxygens_on_Si": 0.79, "share_of_its_oxygens_on_Hf": 0.42}}, "Si_O_Si_bridges": 38, "oxygens_on_one_Si": 20, "O_O_bonds": 0}, "structure_from_the_learned_potentials": {"cell_angstrom": [10.5, 10.5, 29.0], "elements": "O O Si O O O O O O Si Si O Si Si Si O O O Si O O O Si O O O Si Si O O Si O O O Si O Si O O Si O O O O O Si O Si O Si Si O O Si Si Si O O O O O Si O O O O Si Si O O O O Hf O O Hf Hf O O Hf O O O Hf O O O O O O O O O Hf O O O Hf Hf O O Hf O Hf O O Hf O Hf O Hf O O O Hf O Hf Hf O O O O O Hf Hf O Hf Hf Hf Hf O O O O O O Hf O O O O Hf O O Sm O O O La Sm O O Sm La O La O Sm O O La O O O", "tags": "01111011100000101111101111100001011011100010001001100011011011101101010121122121111122211211222211222111122221212111122222112112111111221122222211111111111111111111", "positions_angstrom": [[4.499, 5.243, 7.826], [3.018, 5.143, 10.061], [6.322, 6.267, 11.395], [7.825, 6.022, 10.91], [2.737, 0.101, 11.498], [5.368, 9.921, 7.656], [5.841, 5.154, 12.476], [8.797, 0.499, 10.668], [10.339, 6.281, 10.16], [0.792, 3.009, 8.476], [7.914, 2.068, 6.202], [8.447, 5.785, 8.335], [2.76, 0.124, 5.462], [0.438, 2.083, 5.691], [8.847, 6.579, 9.742], [2.792, 8.955, 5.048], [5.029, 9.654, 11.76], [0.354, 9.419, 10.808], [9.197, 9.409, 10.921], [6.448, 9.639, 14.005], [8.629, 8.264, 9.896], [0.823, 3.657, 5.307], [3.657, 9.361, 10.948], [5.859, 1.107, 9.645], [8.368, 8.175, 15.767], [8.958, 2.582, 12.322], [2.454, 5.409, 13.89], [3.788, 9.513, 7.849], [1.086, 4.467, 7.757], [6.609, 2.054, 5.197], [2.963, 7.455, 5.879], [5.37, 6.297, 10.107], [4.731, 3.863, 5.572], [5.63, 2.196, 11.989], [4.461, 5.091, 9.424], [4.02, 1.155, 5.043], [3.352, 1.46, 15.377], [3.035, 7.973, 11.31], [6.358, 7.616, 12.376], [8.201, 5.135, 6.878], [9.337, 1.757, 5.449], [6.716, 5.608, 6.309], [10.33, 2.754, 15.029], [8.079, 3.522, 6.906], [2.84, 0.066, 7.081], [6.01, 0.874, 8.071], [5.094, 3.646, 9.923], [5.057, 2.26, 5.729], [9.622, 5.495, 6.108], [9.01, 2.179, 10.702], [6.101, 2.482, 10.49], [3.342, 8.028, 7.356], [1.396, 0.926, 5.001], [5.08, 5.308, 6.296], [1.082, 3.47, 15.778], [5.58, 5.251, 14.094], [7.493, 1.018, 7.392], [1.939, 6.895, 13.567], [4.2, 8.339, 14.046], [1.676, 6.366, 5.896], [2.18, 4.584, 12.536], [5.399, 8.82, 13.1], [2.042, 2.632, 9.419], [4.261, 6.503, 5.498], [3.615, 9.652, 9.405], [7.453, 5.629, 18.561], [0.707, 5.04, 6.245], [1.186, 10.377, 11.835], [0.707, 1.94, 7.273], [1.548, 4.798, 15.055], [5.08, 1.998, 7.342], [7.617, 2.89, 10.213], [9.044, 4.65, 22.46], [6.385, 1.827, 18.835], [2.894, 10.422, 15.451], [3.793, 2.064, 23.565], [7.293, 2.064, 23.567], [8.298, 3.609, 16.742], [5.542, 6.013, 23.94], [7.18, 6.991, 19.98], [0.238, 9.114, 18.772], [5.126, 7.263, 20.056], [10.132, 0.142, 15.804], [2.232, 8.758, 14.563], [0.289, 8.787, 22.184], [9.046, 3.208, 23.989], [3.792, 8.786, 22.181], [7.978, 1.628, 14.849], [7.077, 8.578, 18.763], [3.797, 6.064, 21.981], [8.235, 0.082, 17.604], [0.545, 4.084, 17.189], [7.287, 8.785, 22.182], [9.037, 9.899, 22.467], [7.291, 6.066, 21.981], [9.038, 0.764, 23.939], [6.337, 6.53, 14.776], [0.311, 7.089, 19.723], [5.54, 9.902, 22.47], [7.297, 3.536, 22.173], [2.042, 3.206, 23.983], [9.071, 1.607, 16.719], [10.021, 2.784, 9.562], [9.927, 8.868, 16.885], [9.047, 7.439, 20.443], [0.293, 6.067, 21.98], [5.545, 4.652, 22.458], [5.541, 0.768, 23.946], [0.29, 7.309, 23.57], [9.0, 10.419, 20.366], [3.791, 7.31, 23.57], [4.18, 9.055, 17.872], [9.037, 8.454, 23.994], [5.336, 4.435, 20.328], [1.405, 3.491, 19.008], [3.38, 3.714, 18.467], [7.236, 0.056, 19.391], [0.291, 2.063, 23.564], [2.041, 6.01, 23.936], [3.795, 3.534, 22.171], [2.041, 0.764, 23.937], [0.289, 0.816, 21.98], [1.934, 1.857, 19.906], [9.234, 5.057, 17.858], [7.287, 7.31, 23.571], [2.144, 4.742, 20.381], [0.415, 0.399, 19.797], [2.041, 9.898, 22.465], [8.023, 7.644, 13.916], [3.776, 8.792, 19.718], [2.143, 9.866, 20.388], [10.198, 4.85, 19.544], [2.424, 7.212, 19.549], [4.001, 5.302, 14.419], [3.799, 0.816, 21.982], [2.041, 8.453, 23.992], [3.899, 5.605, 19.545], [5.379, 10.124, 20.323], [7.288, 0.816, 21.983], [0.293, 3.536, 22.169], [5.538, 8.457, 23.999], [2.045, 4.65, 22.458], [9.041, 6.012, 23.938], [5.544, 3.21, 23.985], [5.877, 1.48, 14.035], [10.021, 6.87, 17.819], [2.231, 2.406, 16.114], [6.262, 3.885, 14.676], [4.37, 2.086, 20.062], [9.693, 0.742, 13.686], [1.0, 9.693, 13.311], [10.329, 1.821, 18.41], [8.522, 3.843, 14.107], [5.733, 7.862, 16.838], [1.004, 8.225, 15.956], [2.963, 2.698, 11.4], [8.855, 9.102, 12.526], [1.677, 6.364, 11.188], [4.816, 1.758, 16.073], [3.624, 1.868, 13.828], [5.768, 3.701, 17.28], [0.634, 1.355, 12.048], [4.802, 5.852, 17.691], [8.883, 5.944, 13.803]]}, "structure_after_r2SCAN": {"cell_angstrom": [10.5, 10.5, 29.0], "elements": "O O Si O O O O O O Si Si O Si Si Si O O O Si O O O Si O O O Si Si O O Si O O O Si O Si O O Si O O O O O Si O Si O Si Si O O Si Si Si O O O O O Si O O O O Si Si O O O O Hf O O Hf Hf O O Hf O O O Hf O O O O O O O O O Hf O O O Hf Hf O O Hf O Hf O O Hf O Hf O Hf O O O Hf O Hf Hf O O O O O Hf Hf O Hf Hf Hf Hf O O O O O O Hf O O O O Hf O O Sm O O O La Sm O O Sm La O La O Sm O O La O O O", "tags": "01111011100000101111101111100001011011100010001001100011011011101101010121122121111122211211222211222111122221212111122222112112111111221122222211111111111111111111", "positions_angstrom": [[4.499, 5.243, 7.826], [3.103, 5.293, 10.133], [6.479, 6.333, 11.282], [7.997, 6.206, 10.844], [2.741, 0.368, 11.246], [5.368, 9.921, 7.656], [6.195, 5.173, 12.38], [8.776, 0.554, 10.473], [10.435, 6.522, 9.944], [0.792, 3.009, 8.476], [7.914, 2.068, 6.202], [8.447, 5.785, 8.335], [2.76, 0.124, 5.462], [0.438, 2.083, 5.691], [8.924, 6.722, 9.592], [2.792, 8.955, 5.048], [5.015, 9.917, 11.945], [0.405, 9.568, 10.61], [9.244, 9.493, 10.707], [6.599, 9.573, 13.99], [8.662, 8.394, 9.647], [0.823, 3.657, 5.307], [3.71, 9.574, 11.015], [5.792, 1.087, 9.646], [8.568, 8.226, 15.57], [8.867, 2.627, 12.096], [2.408, 5.48, 13.805], [3.788, 9.513, 7.849], [1.086, 4.467, 7.757], [6.609, 2.054, 5.197], [2.963, 7.455, 5.879], [5.506, 6.28, 10.021], [4.731, 3.863, 5.572], [5.622, 2.284, 11.964], [4.502, 5.122, 9.418], [4.02, 1.155, 5.043], [3.174, 1.669, 15.255], [3.03, 8.333, 11.728], [6.352, 7.694, 12.204], [8.201, 5.135, 6.878], [9.337, 1.757, 5.449], [6.716, 5.608, 6.309], [10.248, 2.998, 14.709], [8.079, 3.522, 6.906], [2.84, 0.066, 7.081], [6.01, 0.874, 8.071], [5.024, 3.639, 9.88], [5.057, 2.26, 5.729], [9.622, 5.495, 6.108], [8.928, 2.232, 10.511], [6.041, 2.495, 10.444], [3.342, 8.028, 7.356], [1.396, 0.926, 5.001], [5.08, 5.308, 6.296], [0.97, 3.545, 15.62], [5.602, 5.311, 13.91], [7.493, 1.018, 7.392], [1.84, 6.962, 13.608], [4.368, 8.292, 14.092], [1.676, 6.366, 5.896], [1.878, 4.737, 12.499], [5.498, 8.83, 13.088], [2.039, 2.657, 9.406], [4.261, 6.503, 5.498], [3.691, 9.399, 9.441], [7.228, 6.05, 18.124], [0.707, 5.04, 6.245], [1.197, 10.57, 11.643], [0.707, 1.94, 7.273], [1.933, 4.734, 15.131], [5.08, 1.998, 7.342], [7.528, 2.91, 9.999], [8.78, 4.823, 22.158], [6.083, 2.145, 18.767], [3.205, 10.556, 15.0], [3.528, 2.236, 23.264], [7.028, 2.237, 23.266], [8.099, 3.779, 16.544], [5.277, 6.185, 23.639], [6.993, 7.262, 19.7], [0.066, 9.307, 18.52], [4.904, 7.457, 19.69], [9.992, 0.277, 15.717], [2.373, 8.878, 14.246], [0.024, 8.959, 21.882], [8.781, 3.38, 23.688], [3.528, 8.958, 21.879], [7.869, 1.782, 14.632], [6.896, 8.865, 18.552], [3.532, 6.237, 21.68], [7.679, 0.554, 17.308], [0.296, 4.228, 16.936], [7.022, 8.957, 21.881], [8.772, 10.071, 22.166], [7.026, 6.238, 21.68], [8.773, 0.937, 23.638], [6.467, 6.521, 14.602], [0.178, 7.133, 19.526], [5.276, 10.075, 22.168], [7.032, 3.708, 21.872], [1.777, 3.378, 23.682], [8.865, 1.77, 16.509], [9.969, 2.86, 9.443], [10.124, 8.917, 16.612], [8.882, 7.591, 20.13], [0.028, 6.239, 21.679], [5.28, 4.825, 22.157], [5.277, 0.94, 23.645], [0.025, 7.482, 23.268], [8.752, 10.593, 20.08], [3.526, 7.483, 23.268], [4.047, 9.247, 17.565], [8.772, 8.626, 23.693], [5.059, 4.647, 20.022], [1.038, 3.67, 18.803], [3.005, 3.908, 18.296], [6.963, 0.347, 19.163], [0.026, 2.235, 23.262], [1.776, 6.183, 23.635], [3.53, 3.707, 21.87], [1.776, 0.936, 23.635], [0.024, 0.988, 21.679], [1.586, 2.122, 19.808], [9.002, 5.302, 17.554], [7.023, 7.482, 23.27], [1.69, 5.138, 20.053], [0.167, 0.571, 19.542], [1.776, 10.07, 22.163], [8.141, 7.72, 13.767], [3.558, 8.996, 19.39], [1.954, 10.107, 20.086], [9.739, 4.928, 19.307], [2.221, 7.464, 19.264], [4.03, 5.522, 13.834], [3.534, 0.988, 21.681], [1.776, 8.626, 23.691], [3.616, 5.799, 19.23], [5.12, 10.324, 20.045], [7.024, 0.988, 21.682], [0.028, 3.708, 21.868], [5.273, 8.629, 23.697], [1.78, 4.822, 22.157], [8.776, 6.185, 23.637], [5.279, 3.382, 23.683], [5.704, 1.468, 14.025], [10.117, 6.956, 17.574], [1.857, 2.242, 16.051], [6.072, 3.929, 14.579], [4.01, 2.243, 19.758], [9.586, 0.798, 13.486], [1.046, 9.863, 13.115], [10.095, 1.982, 18.194], [8.376, 4.021, 13.767], [5.597, 7.944, 16.643], [1.32, 8.5, 15.808], [2.882, 2.925, 11.433], [8.899, 9.124, 12.284], [1.672, 6.611, 11.149], [4.555, 2.046, 16.054], [3.392, 2.305, 13.782], [5.637, 3.902, 17.146], [0.618, 1.527, 11.873], [4.489, 5.991, 17.379], [9.121, 6.112, 13.626]]}, "notes_on_the_results": {"known_limit": "Where our DFT code holds a lanthanide's 4f shell in the core, it uses pslibrary's PAW files with an added f projector. That projector was set by agreement with VASP, so a repeat in VASP isn't wholly independent. "}, "run_times": ["melt and quench of 2 cells with the learned potential PET-MAD, 64 runs (164 atoms): 2,513 to 6,662 s each on 4 vCPUs (AMD EPYC, Intel Xeon).", "r²SCAN relaxation in our DFT code, 128 runs (164 atoms): 166 to 1,082 s each on 16 vCPUs (AMD EPYC, Intel Xeon).", "HSE06 single point in our DFT code, 4 runs (164 atoms): 564 to 1,004 s each on 16 vCPUs (AMD EPYC, Intel Xeon)."]}